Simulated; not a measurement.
{"formula": "Ti2Ni9Si", "space_group": "P4/mmm", "property": "optical response and colour of a metal", "method": {"name": "r²SCAN", "program": "dft", "known_error": "In our tests on 21 metals, its reflectance near 633 nm missed the measured one by 4 percentage points in the median, but by 19 to 28 in copper, TiN and AuAl₂, and in an earlier test by 38 in VN."}, "notes": ["The spectrum is that of independent particles, without local fields or spin–orbit coupling. The free electrons' damping isn't calculated, but taken as 0.1 eV. The transitions between bands are smeared by 0.1 eV, and their lifetimes, which would smooth peaks and dips, are left out.", "A reflectance is a flat surface's at normal incidence, and the colour is that of its mirror reflection in daylight. They and ε are means over polarisations. The film is free-standing and has that mean ε, and the sunlight is AM1.5G. The sphere is far smaller than the wavelength, and a value for a range is a mean over photon energy.", "The lowest plasmon is taken as the first energy at which ε₁ rises through zero with an ε₂ under 2, or under 5 if that zero is sharp. The strongest peak of energy loss can lie far higher. Over 8 eV ε₁ often grazes zero, so the plasmon can be many eV wide, and another zero could have counted. Its energy hasn't been tested against measurement."], "values": {"unscreened_plasma_energy_of_free_electrons_eV": 1.93, "least_unscreened_plasma_energy_over_polarisations_eV": 1.37, "polarisation_of_plasmon_and_onset": "across c", "lowest_plasmon_eV": 14.19, "interband_onset_eV": null, "reflectance_percent": {"450 nm": 63, "550 nm": 61, "633 nm": 65, "650 nm": 67}, "permittivity_at_633_nm": {"ε1": -6.4, "ε2": 35}, "interband_ε2": {"0.5 eV": 20, "0.75 eV": 38, "1 eV": 53, "1.25 eV": 52, "1.5 eV": 56, "2 eV": 33, "3 eV": 18, "5 eV": 8.3}, "plasmonic_quality_−ε1/ε2_at_633_nm": 0.18, "colour_CIELAB": {"L*": 83, "a*": 2, "b*": -1, "C*": 2}, "sunlight_absorbed_by_an_opaque_piece_percent": 36, "daylight_through_a_10_nm_film_percent": 13, "width_of_hyperbolic_range_eV": 0.0, "absorption_of_a_small_sphere_in_water_um2_per_um3": {"400 to 700 nm": 9.7, "700 to 1350 nm": 2.2}, "mean_interband_ε2_from_800_to_2500_nm": 46}, "structure": {"cell": {"a": 3.548, "c": 10.534}, "sites": [["Ti", "2g", 0, 0, 0.3297], ["Ni", "1c", 0.5, 0.5, 0], ["Ni", "2e", 0, 0.5, 0.5], ["Ni", "2h", 0.5, 0.5, 0.3288], ["Ni", "4i", 0, 0.5, 0.1588], ["Si", "1a", 0, 0, 0]], "relaxed_in": "r²SCAN", "starting_structure": "a calculated one from the Alexandria database"}, "ground_state": {"method": "r²SCAN", "program": "dft", "energy_above_hull_meV_per_atom": 5, "magnetic_order": "none"}, "notes_on_the_results": {"notes": ["The free electrons' plasma energy is 1.93 eV (2.2 across c and 1.4 along c). The plasmon is given for light polarised across c, where the crystal conducts best. That polarisation's ε₁ first rises through zero at 0.26 eV, but with an ε₂ of 32 that is too damped to count as a plasmon. The lowest zero that is sharp, or has little loss, is the plasmon at 14.19 eV.", "Up to 8 eV, the mean ε₂ of the transitions between bands has a local peak of 56 at 1.5 eV. For light polarised across c, the ε₂ of the transitions between bands is already over 1 at 0.3 eV, the lowest energy that is looked at, so no onset is given. A clear window, in which it stays under 1 just above the plasmon, is looked for only where the plasmon lies under 5 eV.", "The absorption of a small sphere of it in water has no strong, clear peak between 0.5 and 5 eV, but rises to 64 μm² per μm³ by 5 eV. The sphere's plasmon needs ε₁ near −3.5 and a small ε₂.", "From 1.67 eV to 1.75 eV, ε₁ is negative for one polarisation and positive for another. But to count as hyperbolic it has to be larger in size than ε₂ in both, and no such range is 0.05 eV wide. Within that stretch it comes nearest at 1.70 eV, where ε is 4.3 + 53i across c and −5.5 + 60i along c."]}, "run_times": {"this_property": ["r²SCAN single point with independent-particle optics (12 atoms, 432 k-points, 196 bands, k·p interpolation between the k-points): 3.7 min on 4 vCPUs (AMD EPYC)."]}}